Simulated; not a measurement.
{"formula": "Zr2Ni2In", "space_group": "Cmmm", "property": "Bader charges", "method": {"name": "r²SCAN, with Bader's analysis of the density", "program": "our DFT code", "known_error": "In our tests on over 100 crystals, our DFT code's and VASP's mean charges of an element differed by 0.01 e in the median, and by about 0.3 e at most, in perchlorates, where our DFT code's match a calculation with all the electrons."}, "notes": ["A Bader charge is not an oxidation state: in a salt it's usually smaller, and in an alloy it also counts how the atoms share the space.", "Our own script averages the atoms' charges, and gives any maximum of the density on a bond between two like atoms of a non-metal or metalloid to those atoms.", "Electrons between the atoms, as in an electride, count as an atom's unless the density has a maximum there."], "caution": "The crystal's structure or ground state is in some doubt; see the notes after the results.", "values": {"mean_charges_e": {"Zr": 1.46, "Ni": -1.16, "In": -0.6}, "mean_basin_volumes_Å3": {"Zr": 15.1, "Ni": 16.1, "In": 25.6}}, "structure": {"cell": {"a": 3.926, "b": 13.517, "c": 3.322}, "sites": [["Zr", "4i", 0, 0.1444, 0], ["Ni", "4j", 0, 0.305, 0.5], ["In", "2c", 0.5, 0, 0.5]], "relaxed_in": "r²SCAN", "starting_structure": "a calculated one from the Alexandria database"}, "ground_state": {"method": "r²SCAN", "program": "our DFT code", "energy_above_hull_meV_per_atom": 33, "magnetic_order": "none"}, "notes_on_the_results": {"notes": ["The remaining notes are on the crystal's structure and ground state.", "The crystal lies 33 meV per atom above another structure of this formula, one from the Materials Project in space group P4/mbm."]}, "run_times": {"this_property": ["Our DFT code, r²SCAN single point with Bader charges (5 atoms, 1,080 k-points): 20 s on 4 vCPUs (AMD EPYC)."]}}